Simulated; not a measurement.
{"formula": "BaAl(BO3)F2", "space_group": "P-62c", "property": "point defect", "of": {"defect": "F vacancy"}, "method": {"name": "DD-RSH-CAM supercell at one k-point, with the atoms held where r²SCAN left them after a search in PBEsol, and corrected for its size", "program": "VASP 6.6.1, with our DFT code for the band gap and the permittivities, and pydefect 0.10.1 for the correction", "known_error": "Seven anion vacancies' levels were 0.2 eV from measured ones on average."}, "notes": ["Charges from +1 to −1 were calculated, in a supercell of 64 atoms whose images lie 9.8 Å apart. There, at one mean-value k-point, away from Γ, VASP relaxed five defect structures with PBEsol, and then, with r²SCAN, the best at each charge that the defect held. A relaxation stops, often at its first step in the second functional, once it is predicted to gain under 4 meV more in the first or 8 meV in the second, and that gain is counted. One that runs out of steps may have up to 50 meV left. The size correction (after Kumagai and Oba) uses a static permittivity of 8.7 to 9.3 by axis.", "In our tests on nine oxides of Zn, Cd or main-group metals, DD-RSH-CAM's gap was always wider than the measured one, by 0.7 eV on average. So this gap may be too wide, and levels may lie nearer one edge or both than is given.", "The remaining notes are on the crystal's structure and ground state.", "The gap in r²SCAN is typically 20 to 30% too narrow, by our tests."], "caution": "Some of these results are doubtful; see the notes after them.", "structure": {"cell": {"a": 4.887, "c": 9.372}, "sites": [["Ba", "2a", 0, 0, 0], ["Al", "2c", "1/3", "2/3", 0.25], ["B", "2d", "2/3", "1/3", 0.25], ["O", "6h", 0.3829, 0.0555, 0.25], ["F", "4f", "1/3", "2/3", 0.0538]], "relaxed_in": "r²SCAN", "starting_structure": "a calculated one from the Materials Project"}, "values": {"host_band_gap_eV": 10.95, "stable_charges": [1, 0, -1], "further_charges_may_be_stable": true, "transition_levels": [{"charges": "+1/0", "above_valence_band_eV": 7.96, "below_conduction_band_eV": 2.99}, {"charges": "0/-1", "above_valence_band_eV": 8.32, "below_conduction_band_eV": 2.63}]}, "ground_state": {"method": "r²SCAN", "program": "our DFT code", "energy_above_hull_meV_per_atom": 0, "magnetic_order": "none"}, "notes_on_the_results": {"notes": ["VASP then ran DD-RSH-CAM on three of the defect's structures and on the perfect cell, with the atoms held. Those are the states that were stable in r²SCAN or might become so, and the hybrid hasn't tested any other charge. The valence-band top is the perfect cell's highest level, moved by r²SCAN's step from its k-point to the true top, and the gap of 11.0 eV is DD-RSH-CAM's by our DFT code. DD-RSH-CAM's share of exact exchange falls from 100% at short range to 38% at long range, which is the inverse of the crystal's electronic permittivity, and is half way between at 0.3 Å.", "As the Fermi level rises through the gap, the defect's charge goes from +1 to 0, then −1. (+1/0) lies 7.96 eV above the valence-band top and 2.99 eV below the conduction-band bottom. (0/−1) lies 8.32 eV above the valence-band top and 2.63 eV below the conduction-band bottom.", "Counting from the valence-band top, the study from r²SCAN's energies, in HSE06's gap of 8.3 eV, has (+1/0) at 6.02 eV; (0/−1) at 6.44 eV. That puts (+1/0) 2.28 eV and (0/−1) 1.86 eV below HSE06's conduction-band bottom.", "At a charge of +1, its nearest Al (at first 1.84 Å away) moves about 0.2 Å outwards. At a charge of 0, with one unpaired electron and 58% of the atoms' spin on one Al and three O, its nearest Al (at first 1.84 Å away) moves by under 0.05 Å on average. At a charge of −1, its nearest Al (at first 1.84 Å away) moves about 0.6 Å inwards.", "The study in r²SCAN has these doubts, which the hybrid hasn't tested. With the Fermi level at the conduction-band bottom, O on F's site and a distant vacancy of O together cost 2.0 eV less, so there this vacancy may turn into such a pair."]}, "run_times": {"this_property": ["Our DFT code, r²SCAN DFPT permittivity and Born charges with their ground state (16 atoms, 75 k-points, further k-points of its own for the field's response): 10 s on 16 vCPUs (AMD EPYC).", "Our DFT code, RPA@r²SCAN dielectric matrix at one q-point with its ground state (16 atoms, 4 k-points, 808 empty bands, 150 eV screening cutoff): 11 s on 16 vCPUs (Intel Xeon).", "Our DFT code, DD-RSH-CAM single point (16 atoms, 32 k-points): 25 s on 16 vCPUs (Intel Xeon).", "Our DFT code, DD-RSH-CAM's screened stand-in single point with band energies (16 atoms, 32 k-points, bands at 2 k-points): 33 s on 16 vCPUs (Intel Xeon).", "Our DFT code, r²SCAN single point (16 atoms, 75 k-points): 14 s on 4 vCPUs (Intel Xeon).", "Our DFT code, HSE06 single point with band energies (16 atoms, 32 k-points, bands at 2 k-points): 30 s on 16 vCPUs (Intel Xeon).", "Our DFT code, r²SCAN single point with band energies (16 atoms, 108 k-points, bands at 4 k-points): 19 s on 4 vCPUs (Intel Xeon).", "Our DFT code, r²SCAN DFPT Γ-point phonons, permittivity and Born charges with their ground state (16 atoms, 75 k-points, further k-points of its own for the field's response): 27 s on 16 vCPUs (AMD EPYC).", "pydefect, finite-size charge corrections, 6 runs: 1 to 3 s each on 4 vCPUs, summing to 11 s.", "Its runs, timed or not, include those on the perfect crystal, and the semilocal search for the defect's structures."]}}